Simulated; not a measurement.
{"formula": "PrNbO4", "space_group": "C2/c", "property": "Seebeck coefficient against doping and temperature", "of": {"carriers": "holes"}, "method": {"name": "Boltzmann equation at a constant relaxation time, on r²SCAN's bands with spin–orbit coupling", "program": "VASP 6.6.1 and BoltzTraP2 26.3.1", "known_error": "In our only tests with gaps over 1 eV in r²SCAN, on three oxides and TiCoSb, whose gaps reach 2.2 eV, it fell short of all 14 measured coefficients, typically by a third."}, "notes": ["The bands are VASP's, with its own PAW files, since our DFT code can't give spin–orbit coupling with the PAW files that we made to hold 4f in the core. So their gap without the coupling can differ from the ground state's.", "BoltzTraP2 interpolated the bands from 277 k-points that symmetry leaves distinct, and misses further points near the edges by about 1 meV.", "Each mass is that of one parabolic band with as many holes and the same conductivity or Seebeck coefficient.", "The values without an axis are for grains of all orientations side by side. In so low a symmetry the axes are the conductivity's principal ones, which are found anew at each doping and temperature.", "While one sign of carrier conducts, the coefficient depends on how the relaxation time changes with energy, and not on its length. The second set of values has scattering in proportion to the density of states, which in doped crystals missed measurements by more, nearly always falling short, and sometimes had the wrong sign.", "Doping only moves the Fermi level in the static crystal's bands, which is crude at 10²¹ per cm³. Phonon drag and polarons are left out, and whether the crystal can be so doped or so heated isn't calculated.", "The remaining notes are on the crystal's structure and ground state.", "Pr is calculated as trivalent, with its 4f electrons held in the core, so their moment and levels are left out. Its PAW file is pslibrary's, regenerated with an added f projector that was set by agreement with VASP.", "Pr's filled 4f level can really lie above the anions' bands, and narrow the gap greatly.", "The gap in r²SCAN is usually too narrow, unless a real 4f level lies inside it."], "caution": "Some of these results are doubtful; see the notes after them.", "structure": {"cell": {"a": 7.382, "b": 11.471, "c": 5.237, "beta": 132.08}, "sites": [["Pr", "4e", 0, 0.1281, 0.25], ["Nb", "4e", 0, 0.6097, 0.25], ["O", "8f", 0.1516, 0.2932, 0.6595], ["O", "8f", 0.2419, 0.4658, 0.1787]], "relaxed_in": "r²SCAN", "starting_structure": "a calculated one from the Materials Project"}, "values": {"net_doping_per_cm3": [1e+18, 1e+19, 1e+20, 1e+21], "seebeck_coefficient_microvolt_per_K": {"300 K": [674, 476, 283, 113], "600 K": [770, 572, 374, 186], "900 K": [824, 626, 428, 235]}, "seebeck_coefficient_with_scattering_by_density_of_states_microvolt_per_K": {"300 K": [585, 388, 201, 59], "600 K": [695, 497, 301, 119], "900 K": [757, 559, 362, 171]}, "seebeck_coefficient_by_axis_microvolt_per_K": {"best conducting": {"300 K": [669, 471, 277, 103], "600 K": [759, 561, 364, 175], "900 K": [816, 618, 420, 228]}, "second": {"300 K": [662, 464, 272, 109], "600 K": [765, 567, 370, 184], "900 K": [820, 622, 424, 231]}, "third": {"300 K": [747, 549, 353, 158], "600 K": [815, 616, 418, 220], "900 K": [853, 655, 456, 259]}}, "conductivity_over_relaxation_time_1e18_per_ohm_m_s": {"300 K": [0.012, 0.12, 1.2, 10], "600 K": [0.0085, 0.085, 0.84, 7.5], "900 K": [0.0061, 0.061, 0.61, 5.6]}, "conductivity_over_relaxation_time_by_axis_1e18_per_ohm_m_s": {"best conducting": {"300 K": [0.019, 0.19, 1.9, 15], "600 K": [0.013, 0.13, 1.2, 11], "900 K": [0.0086, 0.086, 0.85, 7.7]}, "second": {"300 K": [0.014, 0.14, 1.4, 11], "600 K": [0.0091, 0.091, 0.9, 7.8], "900 K": [0.0064, 0.064, 0.64, 5.8]}, "third": {"300 K": [0.0035, 0.035, 0.37, 4.6], "600 K": [0.0039, 0.039, 0.4, 4.0], "900 K": [0.0034, 0.034, 0.34, 3.3]}}, "fermi_level_below_the_valence_band_top_eV": {"300 K": [-0.13, -0.07, -0.01, 0.08], "600 K": [-0.34, -0.22, -0.1, 0.03], "900 K": [-0.57, -0.4, -0.22, -0.03]}, "conductivity_mass_in_electron_masses": {"300 K": [2.3, 2.3, 2.3, 2.8], "600 K": [3.3, 3.3, 3.3, 3.8], "900 K": [4.6, 4.6, 4.6, 5.0]}, "seebeck_mass_in_electron_masses": {"300 K": [4.0, 4.1, 4.1, 4.2], "600 K": [4.2, 4.3, 4.3, 4.3], "900 K": [4.3, 4.3, 4.3, 4.3]}, "highest_power_factor_over_relaxation_time_1e10_W_per_m_K2_s": {"300 K": 14, "600 K": 26, "900 K": 31}, "doping_at_that_power_factor_per_cm3": {"300 K": 5e+20, "600 K": 1e+21, "900 K": 1e+21}, "seebeck_coefficient_at_that_power_factor_microvolt_per_K": {"300 K": 155, "600 K": 186, "900 K": 235}, "gap_of_these_bands_eV": 4.27}, "ground_state": {"method": "r²SCAN", "program": "our DFT code", "energy_above_hull_meV_per_atom": 0, "magnetic_order_without_4f_moments": "none"}, "notes_on_the_results": {"notes": ["The bands have a gap of 4.27 eV, against a gap of 4.28 eV without spin–orbit coupling. The 4f electrons of Pr are held in the core. That leaves out their moments, which would scatter the carriers, and their levels, which may lie in the gap and trap them.", "Within 0.3 eV of their top, the valence bands have maxima at Γ (one valley), at a point near k = (0.24, 1, −0.31) (2 valleys, 0.04 eV lower), at a point near k = (0.1, 0.64, −0.12) (2 valleys, 0.17 eV lower) and at a point near k = (0.13, 0.99, 0.08) (2 valleys, 0.25 eV lower). Here k is in the reciprocal axes of the conventional cell. Valleys with a barrier of under 15 meV between them count as one.", "The highest power factor is sought among the dopings of 10¹⁷ to 10²¹ per cm³ that give the coefficient the carriers' own sign, and leave the Fermi level within 0.5 eV of the gap. At 600 and 900 K it is still rising at one of those limits."]}, "run_times": {"this_property": ["VASP, r²SCAN single point, 2 runs (12 atoms): 62 s (32 k-points, light settings) and 4.5 min (128 k-points) on 4 vCPUs (AMD EPYC).", "VASP, r²SCAN single point with band energies (12 atoms, 60 k-points, bands at 153 k-points): 4.7 min on 16 vCPUs (AMD EPYC).", "VASP, r²SCAN+SOC single point with band energies, 3 runs (12 atoms, 60 k-points): from 11 min (bands at 19 k-points) to 38 min (bands at 219 k-points) on 16 vCPUs (AMD EPYC), summing to 72 min.", "BoltzTraP2, band interpolation and Boltzmann transport (12 atoms, 26 bands, 277 irreducible k-points): 17 s on 4 vCPUs (AMD EPYC).", "BoltzTraP2, band interpolation and search for valleys (12 atoms, 26 bands, 277 irreducible k-points): 6 s on 4 vCPUs (AMD EPYC).", "Together these used 21 vCPU-hours."]}}